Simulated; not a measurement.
{"formula": "NaTlCaF6", "space_group": "P4_2nm", "property": "Bader charges", "method": {"name": "r²SCAN, with Bader's analysis of the density", "program": "our DFT code", "known_error": "In our tests on over 100 crystals, our DFT code's and VASP's mean charges of an element differed by 0.01 e in the median, and by about 0.3 e at most, in perchlorates, where our DFT code's match a calculation with all the electrons."}, "notes": ["A Bader charge is not an oxidation state: in a salt it's usually smaller, and in an alloy it also counts how the atoms share the space.", "Our own script averages the atoms' charges, and gives any maximum of the density on a bond between two like atoms of a non-metal or metalloid to those atoms.", "The values leave out spin–orbit coupling.", "The remaining notes are on the crystal's structure and ground state.", "The gap of a halide in r²SCAN is typically 25 to 35% too narrow, by our tests."], "values": {"mean_charges_e": {"Na": 0.91, "Tl": 1.95, "Ca": 1.69, "F": -0.76}, "mean_basin_volumes_Å3": {"Na": 8.2, "Tl": 15.3, "Ca": 12.0, "F": 17.3}}, "structure": {"cell": {"a": 5.136, "c": 10.554}, "sites": [["Na", "2a", 0, 0, 0], ["Tl", "2a", 0, 0, 0.3342], ["Ca", "2a", 0, 0, 0.6674], ["F", "4c", 0.1887, 0.1887, 0.4948], ["F", "4c", 0.192, 0.192, 0.1757], ["F", "4c", 0.2014, 0.2014, 0.83]], "relaxed_in": "r²SCAN", "starting_structure": "a calculated one from the Alexandria database"}, "ground_state": {"method": "r²SCAN", "program": "our DFT code", "energy_above_hull_meV_per_atom": 40, "magnetic_order": "none"}, "notes_on_the_results": {"notes": ["The remaining notes are on the crystal's structure and ground state.", "The crystal lies 40 meV per atom above another structure of this formula, one built by analogy with a form of NaCaLaF₆, in space group P3."]}, "run_times": {"this_property": ["Our DFT code, r²SCAN single point with Bader charges (18 atoms, 150 k-points): 38 s on 4 vCPUs (Intel Xeon)."]}}